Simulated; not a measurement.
{"formula": "Ba2NiPt4Ge3", "space_group": "P-4m2", "property": "band gap", "method": {"name": "HSE06, without phonons or spin–orbit coupling", "program": "dft", "known_error": "In our tests HSE06 closed several narrow gaps, of up to 0.3 eV, and an optical one of 0.75 eV. A zero can also be false where the real crystal has a lower symmetry."}, "notes": ["The remaining notes are on the crystal's structure and ground state.", "r²SCAN can give a metal moments that are too large, or that the real one lacks, and can choose the wrong order."], "caution": "The crystal's structure or ground state is in some doubt; see the notes after the results.", "values": {"band_gap_eV": 0.0}, "structure": {"cell": {"a": 4.462, "c": 10.269}, "sites": [["Ba", "2g", 0, 0.5, 0.2429], ["Ni", "1a", 0, 0, 0], ["Pt", "1c", 0.5, 0.5, 0.5], ["Pt", "1d", 0, 0, 0.5], ["Pt", "2g", 0, 0.5, 0.8787], ["Ge", "1b", 0.5, 0.5, 0], ["Ge", "2g", 0, 0.5, 0.6221]], "relaxed_in": "r²SCAN", "starting_structure": "a calculated one from the Alexandria database"}, "ground_state": {"method": "r²SCAN", "program": "dft", "energy_above_hull_meV_per_atom": 102, "band_gap_eV": 0.0, "band_gap_with_spin_orbit_eV": 0.0, "magnetic_order": "antiferromagnetic"}, "notes_on_the_results": {"notes": ["The remaining notes are on the crystal's structure and ground state.", "In its magnetic order, a distortion shifts atoms by up to 0.03 Å, which is averaged out in the structure that is given."]}, "run_times": {"this_property": ["HSE06 single point with band energies (20 atoms, 54 k-points, bands at 11 k-points, spin-polarised): 5.8 min on 32 vCPUs (Intel Xeon).", "HSE06 single point (20 atoms, 54 k-points, spin-polarised): 2.6 min on 32 vCPUs (Intel Xeon).", "Together these used 4.5 vCPU-hours."]}}